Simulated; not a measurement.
{"series": "O between two crystals of Rh(111)", "what_changes": "its amount", "about": "These values are gathered from the members' own records, and the series may have further members that aren't given here. A pair of members is compared in the methods that have both. The methods disagree on it if two put it in opposite orders, each by more than any stated margin, and it's otherwise too close to tell if one is within that margin. Signs are counted likewise. A percentage is null where the mean size is within the margin. Agreement between methods doesn't show that they're right.", "quantities": [{"quantity": "the specific resistance at 300 K, in fΩ m²", "methods_and_checks": ["Landauer transmission at zero bias between perfect leads, by plane-wave DFT, with every method on one structure. The value is 1/G − (1/G₁ + 1/G₂)/2, where G₁ and G₂ are the ballistic conductances of the two leads alone. A join with foreign atoms is in the lowest form that was found with the conductors' faces free to rearrange, and not as a process would leave it. Leads of one conductor are aligned or twinned, so their clean join has no ordinary grain boundary and little or no resistance, whereas two conductors' has its own. Its values can differ twofold between nearly tied forms, or between repeats. This method missed its lab check. On sharp joins of 27 pairs of elemental metals, the main method differed from the resistances measured in cold, mostly sputtered multilayers by a factor of 1.8 on average, with 16 too high, and several off by over threefold. A magnet counted by a quarter of the sum of its two spins' resistances. Without the 4 pairs that mix most in those samples the mean factor was 1.6. Where two pairs' measurements differ by over 75%, it ordered them rightly 83% of the time. Through a layer of h-BN it was many orders of magnitude under the one measurement, whose transferred sheet may not have been in clean contact. We found no usable measurement for a conducting liner, a residue or a compound's join."], "members": [{"member": "about 3 O atoms per nm²", "note": "It has 3.6 per nm². From the bottom up, the repeat's layers of atoms around the O are 9 Rh / 9 Rh / 8 Rh + 2 O (over 0.8 Å) / 9 Rh / 9 Rh, with 2.2, 2.2, 2.2 and 2.2 Å between their mean heights. The plane there that the fewest bonds between the leads' atoms cross has 85% as many as in the lower crystal, counting a bond as fading from 2.77 to 3.09 Å. r²SCAN's resistance is with spin, and with moments of up to 0.3 μB at or near the join. Without spin the same structure has 0.184 fΩ m² (within 1%). PBEsol and LDA lost those moments, which may be an artefact of r²SCAN, so the value without spin is the one to compare across methods. In PBEsol and LDA: some or all of the moments that the run started with faded. The largest moment between the leads is 0.3 μB in r²SCAN, 0.0 μB in PBEsol and 0.0 μB in LDA. Other forms, in r²SCAN: 0.166 (0.06 J/m² higher) and 0.166 (0.06 J/m² higher).", "r²SCAN": 0.183, "PBEsol": 0.18, "LDA": 0.179}, {"member": "about 7.5 O atoms per nm²", "note": "It has 7.1 per nm². The given form has 1 fewer of the conductor's atoms than two perfect faces. That takes diffusion, so a real interface needn't reach it. From the bottom up, the repeat's layers of atoms around the O are 9 Rh / 9 Rh / 3 O / 8 Rh / 1 O / 9 Rh / 9 Rh, with 2.2, 1.7, 0.7, 1.3, 0.9 and 2.2 Å between their mean heights. The plane there that the fewest bonds between the leads' atoms cross has 63% as many as in the lower crystal, counting a bond as fading from 2.77 to 3.09 Å. Other forms, in r²SCAN: 0.353 (0.07 J/m² higher) and 0.325 (0.13 J/m² higher).", "r²SCAN": 0.295, "PBEsol": 0.287, "LAK": 0.305}, {"member": "about 15 O atoms per nm²", "note": "It has 14.2 per nm². From the bottom up, the repeat's layers of atoms around the O are 9 Rh / 9 Rh / 8 O / 8 Rh / 9 Rh, with 2.2, 2.0, 1.3 and 2.2 Å between their mean heights. One plane there is crossed by no bond of under 3.09 Å between the leads' atoms. Other forms, in r²SCAN: 0.876 (0.04 J/m² higher) and 0.465 (0.06 J/m² higher).", "r²SCAN": 0.66, "PBEsol": 0.581, "LAK": 0.763}, {"member": "about 28 O atoms per nm²", "note": "It has 28.4 per nm². From the bottom up, the repeat's layers of atoms around the O are 9 Rh / 9 Rh / 7 O / 7 Rh / 7 O / 7 Rh + 2 O / 9 Rh / 9 Rh, with 2.2, 2.0, 1.0, 1.0, 2.1, 2.2 and 2.2 Å between their mean heights. One plane there is crossed by no bond of under 3.09 Å between the leads' atoms. Other forms, in r²SCAN: 5.24 (0.02 J/m² higher).", "r²SCAN": 5.23, "PBEsol": 3.15, "LAK": 7.76}], "agreement": {"margin": 0.02, "all methods": {"on_each_member's_sign": {"agree": 4, "disagree": 0}, "on_each_pair's_order": {"agree": 6, "disagree": 0}}, "PBEsol against r²SCAN": {"on_each_member's_sign": {"agree": 4, "disagree": 0}, "on_each_pair's_order": {"agree": 6, "disagree": 0}, "mean_difference": -0.543, "mean_absolute_difference_as_percent_of_the_mean_size": 34.1, "mean_absolute_difference_in_changes_between_members_as_percent_of_their_mean_size": 40.6}, "LAK against r²SCAN": {"on_each_member's_sign": {"agree": 3, "disagree": 0}, "on_each_pair's_order": {"agree": 3, "disagree": 0}, "mean_difference": 0.881, "mean_absolute_difference_as_percent_of_the_mean_size": 42.7, "mean_absolute_difference_in_changes_between_members_as_percent_of_their_mean_size": 51.1}}}, {"quantity": "the least work of separation that was found, with the foreign atoms free to take either face, in J/m²", "methods_and_checks": ["Plane-wave DFT, at 0 K, with the other methods as single points. A join with foreign atoms is in the lowest form that was found with the conductors' faces free to rearrange, and not as a process would leave it. Leads of one conductor are aligned or twinned, so their clean join has no ordinary grain boundary and little or no resistance, whereas two conductors' has its own. Its values can differ twofold between nearly tied forms, or between repeats. The work of separation is the least that was found for a cut at the join, with the foreign atoms free to take any place on either face, so a fast crack may need more. The leads' atoms only relax after each such move, though that can rebuild a face. None comes from or goes to the bulk on parting, so the faces keep any vacancies of the join. Works of adhesion missed our lab check, on 12 similar pairs, nearly all with Cu. Clean cells at 0 K differed from the measurements, most of which were made hot, by 99% of their size on average (10 too high)."], "members": [{"member": "about 3 O atoms per nm²", "note": "It has 3.6 per nm². From the bottom up, the repeat's layers of atoms around the O are 9 Rh / 9 Rh / 8 Rh + 2 O (over 0.8 Å) / 9 Rh / 9 Rh, with 2.2, 2.2, 2.2 and 2.2 Å between their mean heights. The plane there that the fewest bonds between the leads' atoms cross has 85% as many as in the lower crystal, counting a bond as fading from 2.77 to 3.09 Å.", "r²SCAN": 3.31, "PBEsol": 3.58, "RPBE": 2.45}, {"member": "about 7.5 O atoms per nm²", "note": "It has 7.1 per nm². The given form has 1 fewer of the conductor's atoms than two perfect faces. That takes diffusion, so a real interface needn't reach it. From the bottom up, the repeat's layers of atoms around the O are 9 Rh / 9 Rh / 3 O / 8 Rh / 1 O / 9 Rh / 9 Rh, with 2.2, 1.7, 0.7, 1.3, 0.9 and 2.2 Å between their mean heights. The plane there that the fewest bonds between the leads' atoms cross has 63% as many as in the lower crystal, counting a bond as fading from 2.77 to 3.09 Å.", "r²SCAN": 2.35, "PBEsol": 2.51, "RPBE": 1.49}, {"member": "about 15 O atoms per nm²", "note": "It has 14.2 per nm². From the bottom up, the repeat's layers of atoms around the O are 9 Rh / 9 Rh / 8 O / 8 Rh / 9 Rh, with 2.2, 2.0, 1.3 and 2.2 Å between their mean heights. One plane there is crossed by no bond of under 3.09 Å between the leads' atoms.", "r²SCAN": 1.23, "PBEsol": 1.17, "RPBE": 0.29}, {"member": "about 28 O atoms per nm²", "note": "It has 28.4 per nm². From the bottom up, the repeat's layers of atoms around the O are 9 Rh / 9 Rh / 7 O / 7 Rh / 7 O / 7 Rh + 2 O / 9 Rh / 9 Rh, with 2.2, 2.0, 1.0, 1.0, 2.1, 2.2 and 2.2 Å between their mean heights. One plane there is crossed by no bond of under 3.09 Å between the leads' atoms. On parting, 4 Rh of the leads moved by over 1 Å (up to 1.9), and the work includes whatever that rebuilding gains.", "r²SCAN": 1.37, "PBEsol": 1.0, "RPBE": 0.28}], "agreement": {"margin": 0.05, "all methods": {"on_each_member's_sign": {"agree": 4, "disagree": 0}, "on_each_pair's_order": {"agree": 5, "disagree": 1}}, "PBEsol against r²SCAN": {"on_each_member's_sign": {"agree": 4, "disagree": 0}, "on_each_pair's_order": {"agree": 5, "disagree": 1}, "mean_difference": 0.0, "mean_absolute_difference_as_percent_of_the_mean_size": 10.4, "mean_absolute_difference_in_changes_between_members_as_percent_of_their_mean_size": 29.6}, "RPBE against r²SCAN": {"on_each_member's_sign": {"agree": 4, "disagree": 0}, "on_each_pair's_order": {"agree": 5, "disagree": 0, "too_close_to_tell": 1}, "mean_difference": -0.938, "mean_absolute_difference_as_percent_of_the_mean_size": 45.4, "mean_absolute_difference_in_changes_between_members_as_percent_of_their_mean_size": 10.7}}}]}